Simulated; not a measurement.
{"formula": "S4I2O15", "space_group": "P1", "property": "Seebeck coefficient against doping and temperature", "of": {"carriers": "electrons"}, "method": {"name": "Boltzmann equation at a constant relaxation time, on r²SCAN's bands with spin–orbit coupling and without rVV10", "program": "The DFT code and BoltzTraP2 26.3.1", "known_error": "In our only tests with gaps over 1 eV in r²SCAN, on three oxides and TiCoSb, whose gaps reach 2.2 eV, it fell short of all 14 measured coefficients, typically by a third. Our checks add no k-points between the lines that a note describes, so a value can occasionally be off by several times what they show, above all where many bands cross near an edge, as in a supercell."}, "notes": ["Each mass is that of one parabolic band with as many electrons and the same conductivity or Seebeck coefficient.", "While one sign of carrier conducts, the coefficient depends on how the relaxation time changes with energy, and not on its length. The second set of values has scattering in proportion to the density of states, which in doped crystals missed measurements by more, nearly always falling short, and sometimes had the wrong sign.", "The highest power factor is sought among the dopings of 10¹⁷ to 10²¹ per cm³ that give the coefficient the carriers' own sign, and leave the Fermi level within 0.5 eV of the gap.", "Doping only moves the Fermi level in the static crystal's bands, which is crude at 10²¹ per cm³. Phonon drag and polarons are left out, and whether the crystal can be so doped or so heated isn't calculated.", "The remaining notes are on the crystal's structure and ground state.", "The gap in r²SCAN+rVV10 is typically 20 to 30% too narrow, by our tests."], "caution": "Some of these results are doubtful; see the notes after them.", "structure": {"cell": {"a": 5.309, "b": 6.693, "c": 8.983, "alpha": 96.04, "beta": 94.38, "gamma": 109.51}, "sites": [["S", "1a", 0, 0, 0], ["S", "1a", 0.162, 0.5359, 0.6264], ["S", "1a", 0.5729, 0.0429, 0.402], ["S", "1a", 0.815, 0.558, 0.046], ["I", "1a", 0.2999, 0.0287, 0.7165], ["I", "1a", 0.4944, 0.5532, 0.3293], ["O", "1a", 0.0551, 0.0684, 0.1579], ["O", "1a", 0.0734, 0.5507, 0.0235], ["O", "1a", 0.1487, 0.5391, 0.4578], ["O", "1a", 0.2467, 0.9646, 0.9402], ["O", "1a", 0.2985, 0.3954, 0.6731], ["O", "1a", 0.3236, 0.0275, 0.4791], ["O", "1a", 0.3864, 0.7648, 0.696], ["O", "1a", 0.4686, 0.8293, 0.2814], ["O", "1a", 0.5711, 0.3879, -0.0082], ["O", "1a", 0.6168, 0.2099, 0.3071], ["O", "1a", 0.7731, 0.7573, 0.9732], ["O", "1a", 0.7922, 0.0402, 0.5029], ["O", "1a", 0.8282, 0.6293, 0.2189], ["O", "1a", 0.8826, 0.1057, 0.9005], ["O", "1a", 0.9072, 0.5212, 0.674]], "relaxed_in": "r²SCAN+rVV10", "starting_structure": "a calculated one from the Materials Project"}, "values": {"net_doping_per_cm3": [1e+18, 1e+19, 1e+20, 1e+21], "seebeck_coefficient_microvolt_per_K": {"300 K": [-692, -494, -293, -79], "600 K": [-721, -522, -322, -111], "900 K": [-738, -540, -340, -132]}, "seebeck_coefficient_with_scattering_by_density_of_states_microvolt_per_K": {"300 K": [-728, -529, -329, -109], "600 K": [-750, -552, -352, -134], "900 K": [-756, -558, -358, -142]}, "seebeck_coefficient_by_axis_microvolt_per_K": {"best conducting": {"300 K": [-692, -494, -294, -79], "600 K": [-721, -522, -323, -111], "900 K": [-738, -540, -340, -132]}, "second": {"300 K": [-625, -426, -225, -10], "600 K": [-661, -463, -263, -61], "900 K": [-695, -497, -298, -111]}, "third": {"300 K": [-621, -422, -221, -15], "600 K": [-666, -468, -268, -76], "900 K": [-711, -513, -315, -133]}}, "conductivity_over_relaxation_time_1e18_per_ohm_m_s": {"300 K": [0.019, 0.19, 1.9, 18], "600 K": [0.018, 0.18, 1.8, 17], "900 K": [0.017, 0.17, 1.7, 16]}, "conductivity_over_relaxation_time_by_axis_1e18_per_ohm_m_s": {"best conducting": {"300 K": [0.056, 0.56, 5.6, 54], "600 K": [0.053, 0.53, 5.3, 51], "900 K": [0.05, 0.5, 5.0, 47]}, "second": {"300 K": [0.00024, 0.0024, 0.023, 0.1], "600 K": [0.00014, 0.0014, 0.013, 0.08], "900 K": [0.0001, 0.001, 0.0098, 0.071]}, "third": {"300 K": [9.7e-05, 0.00096, 0.0089, 0.039], "600 K": [5.5e-05, 0.00055, 0.0052, 0.033], "900 K": [4.2e-05, 0.00042, 0.0041, 0.031]}}, "fermi_level_above_the_conduction_band_bottom_eV": {"300 K": [-0.16, -0.1, -0.04, 0.06], "600 K": [-0.35, -0.23, -0.11, 0.06], "900 K": [-0.54, -0.37, -0.18, 0.04]}, "conductivity_mass_in_electron_masses": {"300 K": [1.5, 1.5, 1.5, 1.6], "600 K": [1.6, 1.6, 1.6, 1.7], "900 K": [1.7, 1.7, 1.7, 1.8]}, "seebeck_mass_in_electron_masses": {"300 K": [4.7, 4.6, 4.5, 2.7], "600 K": [2.9, 2.9, 2.8, 2.0], "900 K": [2.2, 2.2, 2.2, 1.7]}, "highest_power_factor_over_relaxation_time_1e10_W_per_m_K2_s": {"300 K": 21, "600 K": 28, "900 K": 32}, "doping_at_that_power_factor_per_cm3": {"300 K": 3e+20, "600 K": 4e+20, "900 K": 5e+20}, "seebeck_coefficient_at_that_power_factor_microvolt_per_K": {"300 K": -186, "600 K": -192, "900 K": -190}, "gap_of_these_bands_eV": 2.71}, "ground_state": {"method": "r²SCAN+rVV10", "program": "dft", "energy_above_hull_meV_per_atom": 0, "magnetic_order": "none"}, "notes_on_the_results": {"notes": ["The bands have a gap of 2.71 eV, against a gap of 2.71 eV without spin–orbit coupling.", "Within 0.3 eV of their bottom, the conduction bands have minima at the zone-boundary point k = (−0.5, 0.5, 0.5) (one valley). Here k is in the reciprocal axes of the conventional cell. Valleys with a barrier of under 15 meV between them count as one. Where two bands cross, the interpolation can make the crossing look like a valley.", "The sums count the calculated bands' states within 1.2 eV of the band edges, with BoltzTraP2's limit on the Fermi function's argument (fd._FD_XMAX) set to 60. For the second set, our script finds the mean squared velocity at each energy in bins of 0.005 meV, on up to eight randomly shifted k-meshes.", "BoltzTraP2 interpolated the bands from 2,011 k-points that symmetry leaves distinct, and misses further points near the edges by about 1 meV. The crystal's lattice planes lie up to 8.9 Å apart, so each k-point near a band edge was put on a line of 16 across the zone, at right angles to those planes. As a check, the sums were repeated with lines of half as many, and with a Fourier series that is smoother from one line to the next, each time with other random shifts. That changes the given tables of Seebeck coefficients and conductivities by 5% or less, with a coefficient's size taken as at least 86 μV/K and at most 500.", "The values without an axis are for grains of all orientations side by side. In so low a symmetry the axes are the conductivity's principal ones, which are found anew at each doping and temperature. It can conduct under 5% as well along the second and along the third as it does at best, so the coefficient there is of little use."]}, "run_times": {"this_property": ["r²SCAN single point (21 atoms, 40 k-points): 27 s on 4 vCPUs (AMD EPYC).", "r²SCAN single point (21 atoms, 140 k-points): 22 s on 16 vCPUs (AMD EPYC).", "r²SCAN single point with band energies, 2 runs (21 atoms, 40 k-points): 13 s (bands at 29 k-points) and 17 s (bands at 102 k-points) on 16 vCPUs (AMD EPYC).", "r²SCAN+SOC single point with band energies, 4 runs (21 atoms, 40 k-points): from 60 s (bands at 133 k-points) to 2.6 min (bands at 245 k-points) on 16 vCPUs, summing to 6.5 min.", "r²SCAN+SOC single point with band energies, 6 runs (21 atoms, 40 k-points): from 3.8 min to 9.0 min (both of those: bands at 246 k-points) on 16 vCPUs (Intel Xeon), summing to 37 min.", "BoltzTraP2, band interpolation and Boltzmann transport, 3 runs (21 atoms, 24 bands): from 36 s (1,007 irreducible k-points) to 53 s (2,011 irreducible k-points) on 4 vCPUs (AMD EPYC), summing to 2.3 min.", "BoltzTraP2, band interpolation and search for valleys (21 atoms, 24 bands, 542 irreducible k-points): 7 s on 4 vCPUs (AMD EPYC).", "Together these used 12 vCPU-hours."]}}